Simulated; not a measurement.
{"formula": "Cu2ZnSiS4", "space_group": "Pc", "property": "point defect", "of": {"defect": "Cu on Zn's site"}, "method": {"name": "HSE06 supercell at one k-point, with the atoms held where r²SCAN left them after a search in PBEsol, and corrected for its size", "program": "VASP 6.6.1, with our DFT code for the band gap and the permittivities, and pydefect 0.10.1 for the correction", "known_error": "This sort of defect wasn't checked systematically, but donors' levels deeper than 0.1 eV were 0.3 eV from measured ones on average, and anion vacancies' 0.5 eV."}, "notes": ["Charges from +3 to −3 were calculated, in a supercell of 64 atoms whose images lie 11.5 Å apart. There, at one mean-value k-point, away from Γ, VASP relaxed 20 defect structures with PBEsol, and then, with r²SCAN, the best at each charge that the defect held. A relaxation stops, often at its first step in the second functional, once it is predicted to gain under 4 meV more in the first or 8 meV in the second, and that gain is counted. One that runs out of steps may have up to 50 meV left. The size correction (after Kumagai and Oba) uses a static permittivity of 8.5 to 9.0 by axis.", "Only the nearest neighbours are listed, so longer bonds may be left out.", "The remaining notes are on the crystal's structure and ground state.", "r²SCAN puts Cu's and Ag's filled d levels too high, so such a compound's gap is typically 0.6 to 1.1 eV too narrow, and can close."], "caution": "Some of these results are doubtful; see the notes after them.", "structure": {"cell": {"a": 6.112, "b": 6.368, "c": 9.575, "beta": 129.64}, "sites": [["Cu", "2a", 0, 0.1542, 0], ["Cu", "2a", 0.2458, 0.329, 0.7508], ["Zn", "2a", 0.747, 0.3254, 0.2467], ["Si", "2a", 0.5033, 0.1732, 0.499], ["S", "2a", 0.1566, 0.175, 0.5034], ["S", "2a", 0.3762, 0.3297, 0.2586], ["S", "2a", 0.6209, 0.1424, 0.9947], ["S", "2a", 0.8625, 0.3263, 0.7397]], "relaxed_in": "r²SCAN", "starting_structure": "a calculated one from the Materials Project"}, "values": {"host_band_gap_eV": 3.05, "stable_charges": [0, -1], "transition_levels": [{"charges": "0/-1", "above_valence_band_eV": null, "below_conduction_band_eV": null}]}, "ground_state": {"method": "r²SCAN", "program": "our DFT code", "energy_above_hull_meV_per_atom": 0, "magnetic_order": "none"}, "notes_on_the_results": {"notes": ["VASP then ran HSE06 on four of the defect's structures and on the perfect cell, with the atoms held. Those are the states that were stable in r²SCAN or might become so, and the hybrid hasn't tested any other charge. The valence-band top is the perfect cell's highest level, moved by r²SCAN's step from its k-point to the true top, and the gap of 3.1 eV is HSE06's by our DFT code.", "A carrier that is widely spread in r²SCAN isn't shown to be localised in the hybrid. In so small a cell its exchange with itself and the size correction then make its level too deep, so that isn't settled. In our tests such acceptors came out 0.15 to 0.35 eV deeper than measured.", "As the Fermi level rises through the gap, the defect's charge goes from 0 to −1. (0/−1) isn't settled, and came out 0.49 eV above the valence-band top and 2.57 eV below the conduction-band bottom. No positive state was found to be stable in the gap (though the crossing (+1/0) lies only 0.04 eV inside the valence band).", "Counting from the valence-band top, the study from r²SCAN's energies, in the same gap, has (0/−1) at 0.26 eV. Not all of that study's levels are settled.", "At a charge of −1, it has 4 S at 2.28 Å, where Zn had 4 S at 2.33 Å. At a charge of 0, with one unpaired electron and 37% of the atoms' spin on one Cu and one S, it has 4 S at 2.28 Å, where Zn had 4 S at 2.33 Å.", "Where Cu has a partly filled d or f shell, its levels are less sure, since its structures and spins are r²SCAN's, and a hybrid too can misplace such a shell. Not every starting structure settled in the search for a distortion that traps a hole at a charge of −3, so a lower state at a charge of −2 may have been missed.", "HSE06 often makes so wide a gap too narrow, by a few tenths of an eV or, in the widest, by over 2 eV, so levels may lie further from one edge or both than is given, and one just inside the true gap may be missed."]}, "run_times": {"this_property": ["Our DFT code, r²SCAN single point (16 atoms, 36 k-points): 18 s on 4 vCPUs (Intel Xeon Platinum 8488C).", "Our DFT code, HSE06 single point with band energies (16 atoms, 36 k-points, bands at 3 k-points): 1.7 min on 16 vCPUs (AMD EPYC).", "Our DFT code, r²SCAN single point with band energies (16 atoms, 64 k-points, bands at 4 k-points): 24 s on 4 vCPUs (AMD EPYC).", "Our DFT code, r²SCAN DFPT Γ-point phonons, permittivity and Born charges with their ground state (16 atoms, 54 k-points, further k-points of its own for the field's response): 7.7 min on 4 vCPUs (Intel Xeon Platinum 8259CL).", "pydefect, finite-size charge corrections, 27 runs: 1 to 4 s each on 4 vCPUs, summing to 58 s.", "Its runs, timed or not, include those on the perfect crystal, and the semilocal search for the defect's structures."]}}